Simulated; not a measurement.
{"formula": "Gd2Pt3InGa4", "space_group": "Cmc2_1", "property": "orbital make-up of the electronic states", "method": {"name": "r²SCAN, with Löwdin's projections of the states", "program": "our DFT code", "known_error": "In our tests on 61 crystals, our DFT code and VASP agreed within 0.05 eV on a centre and 1 point on a share nine times in ten, but another choice of orbitals often changes a share by 10 to 60% of itself, and typically moves a centre by 0.1 eV, or by 0.3 for an early metal's d and 0.7 for a metal's p."}, "notes": ["Our DFT code projects the states on free atoms' orbitals, made orthogonal by Löwdin's method, and our own script averages over energy, so counts and shares are approximate.", "A shell's centre is the mean energy of the middle 80% of its filled states, over all its element's atoms, and its marks are the means around their 10% and 90% points. Its count includes its share of the bonds, so a formally empty shell has one too.", "r²SCAN puts Gd's filled 4f states about 3 eV too high, and its empty ones too low.", "Energies are from the Fermi level, and states are counted down to −12 eV, or −17 for Gd 5d, In 5s, In 5p, Ga 4s and Ga 4p. A shell may have gaps between its marks, so its centre is a mean and needn't be a level. Weight in a distant band can pull a mark far out, and the centre too.", "Densities of states are of both spins, and are converged to about 5%, except beside narrow peaks and in dips. Those at the Fermi level are averaged over about 0.1 eV, so beside a steep edge they take in its tail.", "The rest of the states lies in shells that aren't named, such as most elements' outer s, or in no orbital, as between the atoms. Most metals' empty p shells aren't projected on, so their neighbours' counts and shares take in part of that weight.", "The d shell of Gd is wide enough to take in part of the neighbours' states, so its weight in the filled states and at the Fermi level can be too high.", "These states are calculated without spin–orbit coupling, which would split Gd 4f, In 5p and Pt 5d.", "The remaining notes are on the crystal's structure and ground state.", "r²SCAN can choose the wrong magnetic order in a metal."], "caution": "The crystal's structure or ground state is in some doubt; see the notes after the results.", "structure": {"cell": {"a": 4.316, "b": 25.275, "c": 6.874}, "sites": [["Gd", "4a", 0, 0.017, 0], ["Gd", "4a", 0, 0.3254, 0.0171], ["Pt", "4a", 0, 0.1063, 0.7273], ["Pt", "4a", 0, 0.2697, 0.5346], ["Pt", "4a", 0, 0.4504, 0.7953], ["In", "4a", 0, 0.3756, 0.5014], ["Ga", "4a", 0, 0.1021, 0.3441], ["Ga", "4a", 0, 0.2053, 0.8305], ["Ga", "4a", 0, 0.2092, 0.2288], ["Ga", "4a", 0, 0.449, 0.1773]], "relaxed_in": "r²SCAN", "starting_structure": "a calculated one from the Open Quantum Materials Database"}, "values": {"filled_shells": {"Gd 5d": {"electrons_per_atom": 2.2, "centre_eV": -2.92, "lower_mark_eV": -7.2, "upper_mark_eV": -0.4}, "Gd 4f": {"electrons_per_atom": 7.1, "centre_eV": -5.33, "lower_mark_eV": -5.5, "upper_mark_eV": -5.1}, "Pt 5d": {"electrons_per_atom": 8.9, "centre_eV": -3.71, "lower_mark_eV": -5.3, "upper_mark_eV": -2.2}, "In 5s": {"electrons_per_atom": 1.0, "centre_eV": -5.91, "lower_mark_eV": -9.0, "upper_mark_eV": -1.5}, "In 5p": {"electrons_per_atom": 1.9, "centre_eV": -3.61, "lower_mark_eV": -8.2, "upper_mark_eV": -0.5}, "Ga 4s": {"electrons_per_atom": 1.1, "centre_eV": -6.71, "lower_mark_eV": -9.2, "upper_mark_eV": -1.9}, "Ga 4p": {"electrons_per_atom": 2.1, "centre_eV": -3.34, "lower_mark_eV": -7.3, "upper_mark_eV": -0.5}}, "states_at_the_fermi_level_per_eV_per_atom": 0.42, "mean_states_per_eV_per_atom_in_ranges_from_the_fermi_level": {"−1.5 to 0 eV": 0.47, "−0.3 to 0 eV": 0.43, "0 to 0.3 eV": 0.42, "0 to 1.5 eV": 0.33}, "shares_at_the_fermi_level_percent": {"Ga 4p": 35, "Gd 5d": 27, "Pt 5d": 15, "In 5p": 7, "Ga 4s": 5, "Gd 4f": 2, "In 5s": 2, "the rest": 7}, "states_at_the_fermi_level_per_eV_per_atom_of_its_element": {"Gd 5d": 0.56, "Gd 4f": 0.047, "Pt 5d": 0.21, "In 5s": 0.069, "In 5p": 0.3, "Ga 4s": 0.048, "Ga 4p": 0.37}}, "ground_state": {"method": "r²SCAN", "program": "our DFT code", "energy_above_hull_meV_per_atom": 0, "magnetic_order": "antiferromagnetic", "kind_of_order_is_decided_in_this_method": false}, "notes_on_the_results": {"notes": ["Within 1.5 eV of the Fermi level the density of states, per eV and atom and averaged over about 0.1 eV, is highest (0.87) at the upper end of that range. Within 1.5 eV of the Fermi level it is lowest (0.24) at +1.35 eV.", "The remaining notes are on the crystal's structure and ground state.", "The magnetic order is undecided, since the lowest states are too close to rank with confidence."]}, "run_times": {"this_property": ["Our DFT code, r²SCAN single point with density of states (40 atoms, 120 k-points, 450-point k-mesh for the density of states, spin-polarised): 21 min on 16 vCPUs (AMD EPYC)."]}}